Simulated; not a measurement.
{"material": "amorphous Si₅₄La₂₈P₁₈ oxide", "family": "silicate glasses and oxynitrides", "design": {"base": "Si", "second": "La", "second_percent": 28, "third": "P", "third_percent": 18, "fourth": null, "fourth_percent": 0, "nitrogen": 0}, "nominal_atomic_percent": {"La": 9.49, "O": 66.1, "P": 6.1, "Si": 18.31}, "method": "One cell of this glass, which learned potentials quenched from the melt and DFT then relaxed. One cell's values scatter about the glass's. Springs kept the hot anions from pairing. So fast a quench leaves more disorder than a real glass has, and the composition may really crystallise or unmix. VASP then calculated the cells in r²SCAN+rVV10 at one k-point, without spin. A cell counts as relaxed if no force is over 0.15 eV/Å. A learned potential proposes how the ions follow a strain or a field, and directions in which it slides are pinned. That can leave one cell's modulus a fifth too high. The moduli are Voigt's averages, an upper bound. Neighbours are counted within 1.32 times the cation's usual distance to its three nearest anions, and their means are over the cations. The mean bond length averages each kind of bond's median. The formation energy is from the elements' crystals and molecules, whose runs had their own cutoff and k-meshes, with no correction. The electrons' responses are plain r²SCAN's. The spectrum is of independent electrons on a finer mesh, with the empty bands raised by HSE06's shift. Tauc's line is fitted where α is 30,000 to 200,000 per cm, and no gap is given where it ends well below the cells' lowest transitions. The index is at 633 nm, from ε∞ in a finite field, with that spectrum's dispersion.", "check_against_measurements": {"summary": "Against measurements on dense films and bulk glasses of oxides and oxynitrides, this method's mean error, and its root-mean-square error in a change, were: density 1% low and 5% (45 cases); Young's modulus 18% low and 21% (29 cases); index 1% high and 3% (34 cases); dielectric constant κ 3% low and 37% (76 cases); Tauc gap 13% low and 23% (31 cases, and 1 with no value). Over amorphous materials of all sorts, they were 1% high and 2% for 50 bond lengths, and 1% high and 13% for 53 coordination numbers. No formation energy or thermal conductivity was compared.", "properties": {"density": {"bar": "met", "least_change_taken_as_resolved": "12%"}, "Young's modulus": {"bar": "missed, with an error in a change of 21% (23% among films), against a bar of 11% and 64% for predicting no change", "least_change_taken_as_resolved": "26%"}, "refractive index": {"bar": "missed, with an error in a change of 4.1% among films, against a bar of 3.5% and 19% for predicting no change", "least_change_taken_as_resolved": "7%"}, "dielectric constant κ": {"bar": "missed, with an error in a change of 37% (45% among films), against a bar of 15% and 90% for predicting no change", "least_change_taken_as_resolved": "57%"}, "Tauc gap": {"bar": "missed, with an error in a change of 23%, against a bar of 9% and 39% for predicting no change", "least_change_taken_as_resolved": "26%"}, "mean bond length": {"bar": "missed, with an error in a change of 2.7% among films, against a bar of 2% and 22% for predicting no change", "least_change_taken_as_resolved": "4%"}, "mean coordination number": {"bar": "missed, with an error in a change of 13% (15% among films), against a bar of 10% and 69% for predicting no change", "least_change_taken_as_resolved": "17%"}}}, "atoms_in_the_cell": {"La": 10, "O": 66, "P": 6, "Si": 18}, "density_g_per_cm3": 3.542, "mean_coordination": 4.971, "mean_bond_length_angstrom": 2.005, "formation_energy_ev_per_atom": -3.127, "static_dielectric_constant": 9.421, "refractive_index": 1.639, "tauc_gap_ev": 6.463, "electronic_dielectric_constant": 2.65, "hse06_gap_between_levels_at_gamma_ev": 6.087, "failures": ["It gave no elastic constants. They came out unstable, which this method's noise can cause."], "structure_from_the_learned_potential": {"cubic_cell_side_angstrom": 11.386, "positions_angstrom": {"La": [[2.278, 7.648, 3.239], [0.99, 4.677, 6.247], [11.327, 9.142, 10.749], [5.712, 0.843, 10.017], [4.044, 10.93, 1.499], [2.309, 4.301, 9.855], [0.088, 8.804, 6.473], [1.694, 3.569, 2.493], [7.457, 9.116, 10.973], [5.303, 5.853, 0.936]], "O": [[10.06, 6.185, 0.728], [1.788, 0.669, 8.874], [3.708, 8.353, 1.024], [9.894, 10.283, 5.888], [2.188, 7.841, 5.857], [5.292, 5.66, 8.231], [4.363, 6.504, 5.786], [3.798, 3.832, 1.704], [5.671, 3.096, 7.899], [4.775, 4.078, 10.232], [3.154, 3.189, 7.658], [4.361, 6.48, 3.125], [5.451, 4.522, 4.553], [0.401, 0.304, 4.314], [9.148, 7.613, 9.95], [10.88, 2.212, 2.813], [0.613, 4.361, 0.393], [9.761, 2.002, 5.161], [7.314, 4.402, 9.396], [0.003, 10.278, 8.565], [11.133, 7.313, 8.48], [8.29, 2.077, 2.99], [0.493, 5.786, 3.26], [2.243, 8.519, 10.249], [9.629, 8.51, 1.488], [2.295, 9.969, 3.204], [6.328, 3.947, 1.467], [1.322, 7.725, 0.999], [9.114, 5.801, 8.135], [9.228, 6.505, 3.203], [7.882, 1.254, 10.122], [9.477, 1.156, 0.855], [7.139, 2.744, 5.224], [5.869, 10.474, 0.183], [2.1, 2.147, 10.816], [4.444, 0.975, 7.928], [0.89, 2.876, 4.811], [7.172, 9.866, 8.658], [2.751, 4.91, 4.48], [0.981, 11.22, 11.131], [9.421, 10.538, 10.676], [6.567, 7.581, 7.544], [3.059, 6.283, 11.192], [9.828, 4.46, 10.23], [4.124, 7.822, 7.969], [5.038, 1.6, 0.829], [10.487, 1.601, 9.881], [9.04, 8.201, 7.524], [7.48, 7.046, 1.142], [11.066, 8.252, 3.762], [1.475, 10.831, 6.685], [7.77, 0.295, 4.881], [9.337, 3.153, 8.048], [5.731, 7.447, 9.948], [10.739, 6.388, 5.552], [7.43, 9.379, 5.895], [8.866, 9.769, 3.558], [5.255, 2.219, 3.303], [9.514, 3.774, 1.325], [2.011, 0.957, 2.269], [0.478, 3.567, 8.433], [3.402, 0.011, 10.661], [11.284, 10.369, 2.221], [2.397, 5.887, 7.637], [11.22, 1.21, 7.458], [4.582, 2.31, 5.794]], "P": [[5.427, 7.181, 8.503], [2.61, 7.738, 0.103], [9.629, 7.2, 8.586], [2.039, 0.678, 10.466], [0.776, 0.012, 7.869], [4.356, 2.344, 7.339]], "Si": [[8.255, 1.788, 4.581], [9.492, 2.3, 1.946], [10.743, 2.413, 8.509], [4.231, 5.565, 4.466], [8.984, 6.95, 1.646], [5.753, 4.293, 9.009], [11.183, 1.799, 4.396], [9.297, 0.768, 10.668], [3.2, 7.013, 6.807], [8.536, 10.278, 5.091], [5.622, 2.941, 4.698], [5.157, 2.897, 1.764], [1.201, 11.151, 2.983], [10.678, 6.578, 3.964], [8.861, 4.397, 8.969], [10.431, 4.668, 0.332], [7.512, 8.93, 7.44], [10.208, 9.312, 2.8]]}}, "structure_relaxed_by_dft": {"cubic_cell_side_angstrom": 11.371, "positions_angstrom": {"La": [[2.272, 7.626, 3.229], [1.016, 4.668, 6.225], [11.307, 9.142, 10.739], [5.682, 0.778, 9.949], [4.111, 10.944, 1.568], [2.301, 4.307, 9.844], [0.094, 8.808, 6.477], [1.693, 3.54, 2.465], [7.45, 9.085, 10.954], [5.302, 5.859, 0.919]], "O": [[10.042, 6.19, 0.708], [1.796, 0.663, 8.903], [3.704, 8.359, 1.029], [9.87, 10.282, 5.9], [2.182, 7.843, 5.848], [5.26, 5.64, 8.206], [4.365, 6.511, 5.77], [3.801, 3.822, 1.684], [5.633, 3.062, 7.892], [4.759, 4.077, 10.22], [3.128, 3.179, 7.634], [4.362, 6.48, 3.106], [5.461, 4.525, 4.546], [0.424, 0.281, 4.334], [9.101, 7.579, 9.933], [10.856, 2.146, 2.808], [0.612, 4.373, 0.384], [9.743, 1.968, 5.168], [7.294, 4.404, 9.346], [0.008, 10.279, 8.56], [11.123, 7.336, 8.506], [8.266, 2.062, 3.0], [0.504, 5.789, 3.261], [2.246, 8.54, 10.236], [9.622, 8.509, 1.489], [2.298, 9.946, 3.201], [6.342, 3.964, 1.461], [1.319, 7.728, 0.99], [9.144, 5.781, 8.127], [9.222, 6.5, 3.202], [7.846, 1.261, 10.051], [9.413, 1.186, 0.826], [7.124, 2.742, 5.236], [5.845, 10.44, 0.177], [2.071, 2.158, 10.821], [4.395, 0.952, 7.875], [0.876, 2.87, 4.788], [7.148, 9.833, 8.642], [2.763, 4.9, 4.465], [0.952, 11.22, 11.142], [9.385, 10.527, 10.66], [6.573, 7.534, 7.543], [3.056, 6.301, 11.163], [9.783, 4.41, 10.238], [4.135, 7.827, 7.953], [5.084, 1.601, 0.798], [10.467, 1.587, 9.85], [9.037, 8.175, 7.51], [7.466, 7.06, 1.146], [11.054, 8.257, 3.763], [1.524, 10.81, 6.708], [7.723, 0.287, 4.896], [9.32, 3.132, 8.016], [5.72, 7.41, 9.936], [10.738, 6.391, 5.56], [7.415, 9.333, 5.873], [8.858, 9.783, 3.556], [5.258, 2.216, 3.281], [9.527, 3.791, 1.382], [2.032, 0.964, 2.282], [0.466, 3.579, 8.415], [3.381, 0.025, 10.713], [11.268, 10.383, 2.217], [2.405, 5.887, 7.63], [11.254, 1.212, 7.441], [4.558, 2.312, 5.767]], "P": [[5.42, 7.153, 8.488], [2.61, 7.755, 0.1], [9.621, 7.186, 8.581], [2.022, 0.684, 10.494], [0.809, 0.013, 7.876], [4.323, 2.328, 7.309]], "Si": [[8.232, 1.777, 4.592], [9.464, 2.294, 1.95], [10.731, 2.405, 8.484], [4.242, 5.565, 4.45], [8.978, 6.949, 1.646], [5.731, 4.275, 8.986], [11.163, 1.768, 4.399], [9.253, 0.777, 10.628], [3.204, 7.017, 6.796], [8.515, 10.266, 5.096], [5.617, 2.941, 4.683], [5.174, 2.901, 1.738], [1.211, 11.135, 2.984], [10.67, 6.58, 3.97], [8.849, 4.374, 8.949], [10.408, 4.663, 0.339], [7.506, 8.892, 7.422], [10.202, 9.319, 2.797]]}}, "run_times": ["melt and quench on the learned potential PET-MAD-S 1.6 (with VASP's single points, to correct its pressure), 6 runs (100 to 103 atoms): 8,355 to 10,329 s each on 4 vCPUs (AMD EPYC).", "r²SCAN+rVV10 relaxation in VASP, 6 runs (100 to 103 atoms): 371 to 2,087 s each on 16 vCPUs (AMD EPYC, Intel Xeon).", "r²SCAN response to a field in VASP, 4 runs (100 to 103 atoms): 1,407 to 3,422 s each on 16 vCPUs (AMD EPYC, Intel Xeon).", "r²SCAN response to a field in VASP (again, by damped steps, as the Born charges had missed their sum rule), 2 runs (100 to 103 atoms): 2,242 to 2,779 s each on 16 vCPUs (AMD EPYC).", "r²SCAN+rVV10 force constants in VASP, 4 runs (100 to 103 atoms): 623 to 919 s each on 16 vCPUs (AMD EPYC).", "r²SCAN+rVV10 elastic constants in VASP, with no result: 1,424 s on 16 vCPUs (AMD EPYC).", "HSE06 levels in VASP, 4 runs (100 to 103 atoms): 280 to 400 s each on 16 vCPUs (AMD EPYC, Intel Xeon).", "r²SCAN optical spectrum in VASP, 4 runs (100 to 103 atoms): 727 to 983 s each on 16 vCPUs (AMD EPYC, Intel Xeon).", "r²SCAN+rVV10 elastic constants in VASP, 5 runs (101 to 103 atoms): 1,100 to 1,972 s each on 16 vCPUs (AMD EPYC, Intel Xeon)."]}